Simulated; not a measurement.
{"formula": "W", "space_group": "Pm-3n", "property": "core-level shift in X-ray photoemission", "of": {"line": "W 4f", "reference": "tungsten, in space group 229"}, "method": {"name": "r²SCAN without spin–orbit coupling, with a core electron lifted to the Fermi level on one atom in a supercell of 32 atoms, and the valence electrons relaxed (ΔSCF). Our own script subtracts the reference crystal's result", "program": "VASP 6.6.1", "known_error": "In our tests on 43 lines of metals it missed the measured shifts by 0.3 eV on average, and Pd's and Pt's in intermetallics were about 0.6 too high."}, "notes": ["The sites of W are numbered as the structure lists them, and a value without a site is the mean over its atoms.", "A positive shift is a higher binding energy than the reference's. The initial-state part is from the level's depth in the ground state, and the screening part is positive where the hole is screened less well than in the reference. Satellites, vibrations and surfaces are left out.", "The level's depth is from the crystal's own cell, and the screening part from two runs of the supercell with the same settings, with the hole and without. There the hole's atom is a species of its own, and the others may have softer PAW files.", "The reference was calculated at its measured structure.", "The remaining notes are on the crystal's structure and ground state.", "A real form can lie above another if it is made at high pressure or temperature. DFT can also misrank two forms, as r²SCAN puts rutile above anatase, and hcp Co above bcc."], "values": {"binding_energy_from_the_fermi_level_eV": 31.19, "binding_energy_shift_eV": -0.21, "initial_state_part_eV": -0.23, "screening_part_eV": 0.02, "binding_energy_from_the_fermi_level_by_site_eV": {"W1": 30.92, "W2": 31.29}, "binding_energy_shift_by_site_eV": {"W1": -0.48, "W2": -0.11}, "initial_state_part_by_site_eV": {"W1": -0.48, "W2": -0.15}, "screening_part_by_site_eV": {"W1": -0.01, "W2": 0.03}, "counted_from": "the Fermi level", "reference_counted_from": "the Fermi level"}, "structure": {"cell": {"a": 5.054}, "sites": [["W", "2a", 0, 0, 0], ["W", "6c", 0.25, 0, 0.5]], "relaxed_in": "r²SCAN", "starting_structure": "a calculated one from the Open Quantum Materials Database"}, "ground_state": {"method": "r²SCAN", "program": "our DFT code", "energy_above_hull_meV_per_atom": 111, "magnetic_order": "none"}, "notes_on_the_results": {"notes": ["The remaining notes are on the crystal's structure and ground state.", "The crystal lies 111 meV per atom above another structure of this formula, a measured one (COD 9006486) in space group Im-3m."]}, "run_times": {"this_property": ["VASP, r²SCAN ground state with its core levels, 2 runs: 26 s (1 atom, 24×24×24 k-mesh) and 33 s (8 atoms, 686 k-points) on 16 vCPUs (AMD EPYC).", "VASP, r²SCAN ΔSCF core-level binding energy from a ground state and a core-hole run, 3 runs (4×4×4 k-mesh): from 3.7 min to 8.6 min (both of those: 32 atoms) on 16 vCPUs, summing to 18 min.", "Together these used 5.0 vCPU-hours.", "Its runs, timed or not, include those on its reference."]}}